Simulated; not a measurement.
{"fragment": "Al(CH3)Cl2", "formula": "AlCH3Cl2", "face": "RuAl(100)", "about": "Part of a network of reactions for the thermal atomic layer deposition of RuAl on itself. The slab was cut from the crystal at rev-vdW-DF2's lattice (a = 2.993 Å), and is 8.8 Å thick, with its lowest 57% of atoms held and Al outermost. In rev-vdW-DF2 it had the lowest surface energy of 8 endings of 5 low-index faces that aren't polar, each in its smallest cell, at chemical potentials midway between those of the film's equilibria with its two neighbouring solids. In rev-vdW-DF2's tests of this slab with Cl, CO and an adatom, a finer k-mesh than the energies' moved an energy of adsorption by up to 0.02 eV (0.9%), a wider cell (where the site was the same) by 0.02 eV (0.9%), and more held layers by 0.02 eV (1.2%), where the percentages are of those energies' mean size.", "method": "Plane-wave PAW DFT. rev-vdW-DF2 made the structures and vibrations, from starts that learned potentials proposed, and r²SCAN+rVV10, optB88-vdW and RPBE are single points on those structures. optB88-vdW is close kin to rev-vdW-DF2, so their agreement shows little, and RPBE has no dispersion, so it binds large fragments too weakly. A star marks what is adsorbed. Each fragment is alone in its cell on a clean face, where a film that grows is crowded and rough. Energies are electronic, with no zero-point energy unless they say so. The slab is Al48Ru36, with its lowest 48 atoms held, in a cell of 1.07 nm² by 27.5 Å, with a dipole correction. Its k-mesh is 2×2 shifted for structures and 3×3 for energies, which are extrapolated from a Gaussian smearing of 0.2 eV. Each energy had a search for lower electronic states. rev-vdW-DF2's also tested for a magnet, and the other methods have spin only where it found one. Free molecules and solids were relaxed in rev-vdW-DF2 too, in cells and meshes of their own, and each method has one cutoff for them and the slab. Atoms count as bonded within 1.22 times the sum of their covalent radii plus 0.1 Å, and hollows of different stacking aren't told apart. Wavenumbers are with the slab held still, so by the reduced mass the stretch of a bond to one of its atoms is too low, by up to about half where that atom is much the lighter.", "search": "The learned potential PET-MAD relaxed 112 starts, which were made by docking it at random sites. It then tried 64 changes to the lowest. Another learned potential relaxed 144 more starts. DFT relaxed 3 of the proposed structures.", "known_errors": ["Against 9 binding energies of H, O and small molecules on Ru, Rh and Ir, derived from measurements, the mean absolute error was 0.33 eV (29% of the mean size) in rev-vdW-DF2, 0.49 (43%) in r²SCAN+rVV10, 0.33 (29%) in optB88-vdW and 0.29 (25%) in RPBE. In rev-vdW-DF2, all of them were too strong. RPBE's error is mostly that of NH₃ and two alkanes, which it binds too weakly or not at all. In rev-vdW-DF2, 7 differences between them of over 0.2 eV (0.61 on average) were 25% off, and 100% had the right sign. So rev-vdW-DF2 missed our pass mark (0.2 eV and 25%, with differences under 50% off and 85% right in sign). Trends between faces are barely tested. No measured case had a halogen, a precursor or a large ligand, or was on Mo or a compound.", "In all 26 whole reactions that were checked against tabulated enthalpies (of metal halides, carbonyls and RuO₄), all four methods put the way from the gaseous precursor to the film too far uphill, by a mean 1.6 to 1.9 eV a molecule (47% to 57% of the mean size). Their spread doesn't show this error, and how it's shared among the steps is unknown.", "A random 75 early fragments were searched again, about three times as hard and from another seed. In rev-vdW-DF2 that found a state over 0.1 eV lower (3% of a mean formation energy) in 6 of them, by at most 0.8 eV. The larger ones among them had had about 50 to 65 starts on PET-MAD, where later ones have 112."], "first_starts_that_became_something_else_on_PET-MAD": {"Al(CH3)Cl* + Cl*": 1}, "adsorption_energy_eV": {"reaction": "Al(CH3)Cl2(g) → Al(CH3)Cl2*", "rev-vdW-DF2": -2.19, "r²SCAN+rVV10": -2.31, "optB88-vdW": -2.25, "RPBE": -1.35, "range": "0.96 eV, 47% of their mean size (0.12 eV without RPBE)", "signs": "agree"}, "formation_energy_eV": {"reaction": "Al(solid) + CH4(g) + 2 HCl(g) → Al(CH3)Cl2* + 1.5 H2(g)", "rev-vdW-DF2": -3.73, "r²SCAN+rVV10": -3.86, "optB88-vdW": -4.03, "RPBE": -2.77, "range": "1.26 eV, 35% of their mean size (0.30 eV without RPBE)", "signs": "agree"}, "desorption": {"about": "Whole, by detailed balance with an ideal gas, assuming that every collision sticks with no barrier, on 15 sites a nm². It may react sooner. The adsorbate's atoms vibrate harmonically on a rigid slab, with imaginary modes and those under 50 cm⁻¹ raised to that, which understates the entropy of what is loosely bound.", "°C": [200, 300, 400], "rev-vdW-DF2_zero_point_change_on_adsorbing_eV": 0.01, "free_energy_of_adsorption_at_10_Pa_eV": {"rev-vdW-DF2": [-0.82, -0.55, -0.27], "r²SCAN+rVV10": [-0.94, -0.66, -0.39], "optB88-vdW": [-0.87, -0.6, -0.33], "RPBE": [0.02, 0.3, 0.57]}, "log10_rate_constant_per_s": {"rev-vdW-DF2": [-4.9, -1.0, 1.8], "r²SCAN+rVV10": [-6.1, -2.0, 0.9], "optB88-vdW": [-5.4, -1.4, 1.4], "RPBE": [4.1, 6.5, 8.1], "range": [10.2, 8.5, 7.2], "range_without_RPBE": [1.2, 1.0, 0.9]}}, "in_rev-vdW-DF2": {"bonded": "Al to 4 Al and 1 Ru; Cl to 1 Al (×2)", "bonds_to_the_slab_Å": {"Al1–Ru(s)": [2.55], "Al1–Al(s)": [2.81, 2.81, 2.93, 2.93], "Cl6–Al(s)": [2.38], "Cl7–Al(s)": [2.38]}, "own_bonds_Å": {"Al1–C2": 1.98, "C2–H3": 1.1, "C2–H4": 1.1, "C2–H5": 1.1, "Al1–Cl6": 2.35, "Al1–Cl7": 2.35}, "bader_charge_e": -0.42, "bader_charges_e": {"Al1": 2.08, "C2": -0.7, "H3": 0.01, "H4": -0.02, "H5": -0.02, "Cl6": -0.89, "Cl7": -0.89}, "work_function_eV": {"clean": 3.36, "with_it": 3.98}, "d_band_centre_of_the_bonded_atoms_when_clean_eV": -1.24, "largest_move_of_a_slab_atom_Å": 0.54, "wavenumbers_cm-1": "56 77 81 126 130 160 166 183 185 235 311 315 609 628 645 1180 1384 1389 2910 2975 2997", "poses_and_their_eV_above_it_on_the_structures_mesh": [["Al to 4 Al and 1 Ru; Cl to 1 Al (×2)", 0.0], ["Al to 4 Al and 1 Ru; C to 1 Al; Cl to 1 Al (×2)", 0.18], ["Al to 1 Al; Cl to 1 Al (×2)", 0.34]], "structure_Å": "Al1 0.00 0.00 1.83; C2 -1.21 0.81 3.17; H3 -0.85 0.56 4.19; H4 -1.25 1.91 3.09; H5 -2.24 0.44 3.08; Cl6 2.14 0.62 2.56; Cl7 0.25 -2.22 2.55; Ru(s) -0.02 0.01 -0.72; Al(s) -2.27 -0.42 0.03; Al(s) 0.40 -2.24 0.18; Al(s) -0.48 2.25 0.03; Al(s) 2.22 0.49 0.18"}, "run_times": ["a search for a fragment's poses with the learned potential PET-MAD (91 atoms): 495 s on 16 vCPUs (AMD EPYC).", "relaxations with a learned potential, and not DFT (91 atoms): 30 s on one shared H100.", "rev-vdW-DF2 relaxation of a slab, 4 runs (84 to 91 atoms): 28 to 176 s each on 16 vCPUs (AMD EPYC).", "rev-vdW-DF2 single point on a slab, with a search for lower electronic states, 3 runs (84 to 91 atoms): 16 to 335 s each on 16 vCPUs (AMD EPYC).", "r²SCAN+rVV10 single point on a slab, with a search for lower electronic states, 2 runs (84 to 91 atoms): 105 to 185 s each on 16 vCPUs (AMD EPYC).", "optB88-vdW single point on a slab, with a search for lower electronic states, 2 runs (84 to 91 atoms): 30 to 71 s each on 16 vCPUs (AMD EPYC).", "RPBE single point on a slab, with a search for lower electronic states, 2 runs (84 to 91 atoms): 25 to 52 s each on 16 vCPUs (AMD EPYC).", "rev-vdW-DF2 force constants of an adsorbate by finite differences in the DFT code, 2 runs (91 atoms): 316 to 398 s each on 16 vCPUs (AMD EPYC)."]}